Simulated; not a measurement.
{"formula": "N2O3", "space_group": "P2_12_12_1", "property": "band gap", "method": {"name": "HSE06, without phonons or spin–orbit coupling, but for the values that name the coupling", "program": "dft"}, "notes": ["HSE06's band edges were sought on its k-mesh, at points where the ground state's bands lie at or near their edges, and where its own levels pointed to a narrower gap. So a place that symmetry doesn't fix is usually taken from those bands, and is only rough.", "Coordinates of k are in the reciprocal axes of the conventional cell."], "caution": "The crystal's structure or ground state is in some doubt; see the notes after the results.", "structure": {"cell": {"a": 5.014, "b": 6.192, "c": 8.493}, "sites": [["N", "4a", 0.0824, 0.006, 0.3463], ["N", "4a", 0.0829, 0.8505, 0.877], ["O", "4a", 0.0236, 0.4066, 0.5022], ["O", "4a", 0.0052, 0.72, 0.7819], ["O", "4a", 0.0646, 0.8911, 0.4482]], "relaxed_in": "r²SCAN+rVV10", "starting_structure": "a calculated one from the Materials Project"}, "values": {"band_gap_eV": 2.74, "gap_type": "indirect", "valence_top_at": "near k = (0, 0.33, 0)", "conduction_bottom_at": "Γ", "least_direct_gap_eV": 2.79, "least_direct_gap_at": "near k = (0, 0.25, 0)", "band_gap_with_spin_orbit_eV": 2.73}, "ground_state": {"method": "r²SCAN+rVV10", "program": "dft", "energy_above_hull_meV_per_atom": 168, "band_gap_eV": 1.43, "magnetic_order": "none"}, "notes_on_the_results": {"notes": ["The gap with spin–orbit coupling is HSE06's, less the 0.01 eV that the coupling takes from the gap in r²SCAN on this structure.", "The remaining notes are on the crystal's structure and ground state.", "Learned potentials relaxed some other structures of this formula and put them higher, and DFT didn't calculate them, so one may still be lower."]}, "run_times": {"this_property": ["HSE06 single point with band energies (20 atoms, 64 k-points, bands at 1 k-point): 70 s on 16 vCPUs (AMD EPYC).", "r²SCAN single point, 2 runs (20 atoms): 12 s (36 k-points) and 38 s (160 k-points) on 4 vCPUs.", "r²SCAN single point with band energies (20 atoms, 36 k-points, bands at 78 k-points): 7 s on 16 vCPUs (AMD EPYC).", "r²SCAN single point with band energies (20 atoms, 36 k-points, bands at 23 k-points): 15 s on 4 vCPUs (AMD EPYC).", "r²SCAN+SOC single point with band energies (20 atoms, 36 k-points, with a search for the band edges): 2.3 min on 16 vCPUs (AMD EPYC).", "Together these used 61 vCPU-minutes.", "Of these, the runs added for a study of the band edges with spin–orbit coupling used 42 vCPU-minutes."]}}